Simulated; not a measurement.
{"formula": "Ca2IrGa2", "space_group": "C2/m", "property": "electric field gradients and quadrupole couplings", "method": {"name": "r²SCAN", "program": "dft", "known_error": "These runs use's own PAW data, which differ from the ground state's."}, "notes": ["The gradients are for atoms at rest. Vzz is the tensor's principal value of largest size. A coupling is the size of eQVzz/h, for the isotope's tabulated quadrupole moment Q (Stone, IAEA, INDC(NDS)-0833, 2021). A site's number counts its element's sites in the structure's order.", "Spin–orbit coupling is left out, which can move the gradients at and beside Ir. In our tests it moved some heavy elements' by next to nothing, and Bi's in Bi₂Se₃ by over half."], "caution": "Some of these results are doubtful; see the notes after them.", "values": {"sites": {"Ca1": {"Vzz_1e21_V_per_m2": -2.1, "asymmetry": 0.75, "isotope": "43Ca", "quadrupole_coupling_size_MHz": 2.07, "highest_NQR_line_MHz": 0.417}, "Ca2": {"Vzz_1e21_V_per_m2": 1.73, "asymmetry": 0.46, "isotope": "43Ca", "quadrupole_coupling_size_MHz": 1.71, "highest_NQR_line_MHz": 0.359}, "Ir": {"Vzz_1e21_V_per_m2": 10.5, "asymmetry": 0.49, "Vzz_axis": "at 80° to its shortest bond (to Ga)", "isotope": "191Ir", "quadrupole_coupling_size_MHz": 207, "highest_NQR_line_MHz": 108}, "Ga1": {"Vzz_1e21_V_per_m2": -6.36, "asymmetry": 0.62, "isotope": "69Ga", "quadrupole_coupling_size_MHz": 26.3, "highest_NQR_line_MHz": 14.0}, "Ga2": {"Vzz_1e21_V_per_m2": -7.8, "asymmetry": 0.14, "isotope": "69Ga", "quadrupole_coupling_size_MHz": 32.3, "highest_NQR_line_MHz": 16.2}}}, "structure": {"cell": {"a": 10.636, "b": 4.436, "c": 10.676, "beta": 118.07}, "sites": [["Ca", "4i", -0.0003, 0, 0.166], ["Ca", "4i", 0.1953, 0, 0.6181], ["Ir", "4i", 0.2811, 0, 0.1421], ["Ga", "4i", 0.341, 0, 0.9396], ["Ga", "4i", 0.5037, 0, 0.6227]], "relaxed_in": "r²SCAN", "starting_structure": "a calculated one from the Alexandria database"}, "ground_state": {"method": "r²SCAN", "program": "dft", "energy_above_hull_meV_per_atom": 41, "magnetic_order": "none"}, "notes_on_the_results": {"notes": ["By Löwdin's projections in the DFT code, Ir's d orbitals hold 8.17 electrons, and dxy + dx²−y² − (dxz + dyz)/2 − dz² is +0.03, with z along the axis of Vzz. These counts move charge from anions to cations, so they compare only between sites with like neighbours, and to about 0.03 electron. A positive imbalance makes Vzz more positive, but uneven p orbitals, which aren't counted, often outweigh it.", "The gradient at Ir is less sure than the known error says.", "At Ca1, Ca2, Ga1 and Ga2, a coarser mesh of k-points may change the gradient by up to a quarter, or by 0.04 × 10²¹ V/m² where it is small."]}, "run_times": {"this_property": ["r²SCAN single point with electric field gradients (10 atoms, 2,304 k-points): 43 s on 16 vCPUs (Intel Xeon).", "r²SCAN single point with electric field gradients on a coarser k-mesh as a check (10 atoms, 960 k-points): 2.1 min on 4 vCPUs (Intel Xeon).", "r²SCAN single point (10 atoms, 450 k-points): 19 s on 16 vCPUs (AMD EPYC).", "Together these used 25 vCPU-minutes."]}}